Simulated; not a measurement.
{"formula": "Ag2NiGaF7", "space_group": "Imma", "property": "band gap and magnetic moments under pressure", "method": {"name": "r²SCAN+U (U = 2.4 eV on Ni), from cells of slightly less and more volume with the shape and atoms relaxed, at 0 K", "program": "dft", "known_error": "In our tests of r²SCAN on nine mostly stiff crystals without moments, the gap's dE/d ln V was on average 1.0 eV from the measured one and its dE/dP 7 meV per GPa, though a soft crystal's error per GPa can be many times that, and those tests say nothing of a magnet's slopes."}, "notes": ["The remaining notes are on the crystal's structure and ground state.", "In our tests on five chlorides and bromides, the gap in r²SCAN with a U was up to 1.5 eV too narrow. We have tested no fluoride, whose gap may be several eV too narrow.", "r²SCAN+U can choose the wrong magnetic order, or give one to a crystal that really has none."], "structure": {"cell": {"a": 7.264, "b": 10.22, "c": 7.688}, "sites": [["Ag", "4a", 0, 0, 0], ["Ag", "4c", 0.25, 0.25, 0.25], ["Ni", "4d", 0.25, 0.25, 0.75], ["Ga", "4b", 0, 0, 0.5], ["F", "4e", 0, 0.25, 0.8532], ["F", "8h", 0, 0.0906, 0.2832], ["F", "16j", 0.1892, 0.114, 0.5715]], "relaxed_in": "r²SCAN+U (U = 2.4 eV on Ni)", "starting_structure": "a calculated one from the Materials Cloud three-dimensional crystals database, as copied in the data set Massive Atomic Diversity"}, "values": {"gap_slope_with_pressure_meV_per_GPa": -23.3, "gap_slope_with_log_volume_eV": 2.01, "least_direct_gap_slope_with_log_volume_eV": 1.89, "log_moment_slope_with_log_volume": -0.01, "hydrostatic_bulk_modulus_GPa": 86.3}, "ground_state": {"method": "r²SCAN+U", "program": "dft", "energy_above_hull_meV_per_atom": 2, "band_gap_eV": 2.07, "magnetic_order": "antiferromagnetic"}, "notes_on_the_results": {"notes": ["With 2% less and more volume (steps of 0.02 in ln V), and the shape and atoms relaxed, in the same magnetic order, the pressure changes by +1.81 and −1.64 GPa, which is a bulk modulus of 86.3 GPa. Each 1% of volume changes a by 0.27%, b by 0.28% and c by 0.46%.", "The r²SCAN+U gap changes by −38 meV when squeezed and by +42 meV when stretched, so dE/d ln V is 2.01 eV and dE/dP is −23.3 meV per GPa.", "The least direct gap changes by −36 meV when squeezed and by +40 meV when stretched, so its dE/d ln V is 1.89 eV and its dE/dP is −21.9 meV per GPa.", "The integral of the spin density's size, which is 0.18 μB per atom, changes by +0.03% when squeezed and by −0.03% when stretched, so d ln m/d ln V is −0.01."]}, "run_times": {"this_property": ["r²SCAN+U relaxation in a fixed cell, 6 runs (22 atoms, 5×5×5 k-mesh, spin-polarised): from 34 s (3 steps) to 67 s (4 steps) on 16 vCPUs (AMD EPYC), summing to 4.8 min.", "r²SCAN+U single point with band energies, 3 runs (22 atoms, 5×5×5 k-mesh, bands at 26 k-points, spin-polarised): 22 to 32 s each on 16 vCPUs (AMD EPYC), summing to 81 s.", "Together these used 99 vCPU-minutes."]}}